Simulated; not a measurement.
{"formula": "Li4Cd2Sn", "space_group": "R-3m", "property": "optical response and colour of a metal", "method": {"name": "r²SCAN", "program": "dft", "known_error": "In our tests on 21 metals, its reflectance near 633 nm missed the measured one by 4 percentage points in the median, but by 19 to 28 in copper, TiN and AuAl₂, and in an earlier test by 38 in VN."}, "notes": ["The spectrum is that of independent particles, without local fields or spin–orbit coupling. The free electrons' damping isn't calculated, but taken as 0.1 eV. The transitions between bands are smeared by 0.1 eV, and their lifetimes, which would smooth peaks and dips, are left out.", "A reflectance is a flat surface's at normal incidence, and the colour is that of its mirror reflection in daylight. They and ε are means over polarisations. The film is free-standing and has that mean ε, and the sunlight is AM1.5G. The sphere is far smaller than the wavelength, and a value for a range is a mean over photon energy. The dip is the lowest clear local minimum from 390 to 750 nm, and its place is only rough.", "The lowest plasmon is taken as the first energy at which ε₁ rises through zero with an ε₂ under 2, or under 5 if that zero is sharp. The strongest peak of energy loss can lie far higher. Over 8 eV ε₁ often grazes zero, so the plasmon can be many eV wide, and another zero could have counted. Its energy hasn't been tested against measurement."], "values": {"unscreened_plasma_energy_of_free_electrons_eV": 5.02, "least_unscreened_plasma_energy_over_polarisations_eV": 3.85, "polarisation_of_plasmon_and_onset": "across c", "lowest_plasmon_eV": 10.78, "interband_onset_eV": null, "reflectance_percent": {"450 nm": 42, "550 nm": 39, "633 nm": 57, "650 nm": 59}, "permittivity_at_633_nm": {"ε1": -6.8, "ε2": 12}, "dip_in_reflectance": {"wavelength_nm": 510, "reflectance_percent": 34}, "interband_ε2": {"0.5 eV": 11, "0.75 eV": 35, "1 eV": 29, "1.25 eV": 25, "1.5 eV": 21, "2 eV": 11, "3 eV": 15, "5 eV": 3.8}, "plasmonic_quality_−ε1/ε2_at_633_nm": 0.58, "colour_CIELAB": {"L*": 71, "a*": 15, "b*": 2, "C*": 16}, "sunlight_absorbed_by_an_opaque_piece_percent": 40, "daylight_through_a_10_nm_film_percent": 42, "width_of_hyperbolic_range_eV": 0.0, "absorption_of_a_small_sphere_in_water_um2_per_um3": {"400 to 700 nm": 19, "700 to 1350 nm": 7.3}, "mean_interband_ε2_from_800_to_2500_nm": 26}, "structure": {"cell": {"a": 4.711, "c": 20.22}, "sites": [["Li", "6c", 0, 0, 0.2838], ["Li", "6c", 0, 0, 0.4235], ["Cd", "6c", 0, 0, 0.1428], ["Sn", "3a", 0, 0, 0]], "relaxed_in": "r²SCAN", "starting_structure": "a guess, made by putting other elements into another crystal's structure, and relaxing or resizing it with learned potentials"}, "ground_state": {"method": "r²SCAN", "program": "dft", "energy_above_hull_meV_per_atom": 2, "magnetic_order": "none"}, "notes_on_the_results": {"notes": ["The free electrons' plasma energy is 5.02 eV (5.5 across c and 3.9 along c). The plasmon is given for light polarised across c, where the crystal conducts best. That polarisation's ε₁ first rises through zero at 2.22 eV, but with an ε₂ of 4.5 that is too damped to count as a plasmon. With such a loss a zero counts only if its width is under a fifth of its energy, and this one's width is 0.62 eV. The lowest zero that is sharp, or has little loss, is the plasmon at 10.78 eV.", "Up to 8 eV, the mean ε₂ of the transitions between bands has local peaks of 35 at 0.8 eV and 17 at 3.2 eV. For light polarised across c, the ε₂ of the transitions between bands is already over 1 at 0.3 eV, the lowest energy that is looked at, so no onset is given. A clear window, in which it stays under 1 just above the plasmon, is looked for only where the plasmon lies under 5 eV.", "At 633 nm, by axis, ε is −3.8 + 6.1i across c and −13 + 23i along c. Depending on the polarisation, it reflects 52% across c and 68% along c, a contrast of 16 points.", "Between 0.5 and 5 eV, a small sphere of it in water absorbs with its most prominent peak at 2.08 eV, where its cross-section for each volume is 30 μm² per μm³ and ε is −2.0 + 5.1i for the polarisation that absorbs most. By 5 eV that cross-section has risen further, to 119. The sphere's plasmon needs ε₁ near −3.5 and a small ε₂.", "From 2.22 eV to 3.48 eV, ε₁ is negative for one polarisation and positive for another, and that is the widest of several such stretches. But to count as hyperbolic it has to be larger in size than ε₂ in both, and no such range is 0.05 eV wide. Within that stretch it comes nearest at 2.37 eV, where ε is 2.2 + 4.1i across c and −8.4 + 16i along c."]}, "run_times": {"this_property": ["r²SCAN single point with independent-particle optics (7 atoms, 500 k-points, 73 bands, k·p interpolation between the k-points): 68 s on 4 vCPUs (Intel Xeon)."]}}